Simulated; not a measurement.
{"formula": "Gd2Cu2Cd", "space_group": "P4/mbm", "property": "magnetic moments under pressure", "method": {"name": "r²SCAN, from cells of slightly less and more volume with the shape and atoms relaxed, at 0 K", "program": "dft", "known_error": "In our tests of r²SCAN on three strongly magnetic metals, the net moment's fall with pressure was within 12% of the measured one in two of them, but three times too small in YFe₂, and in 29 crystals whose d ln m/d ln V was 1 or more, another meta-GGA found no magnetic order in half, and typically differed by a factor of two in the rest."}, "notes": ["The remaining notes are on the crystal's structure and ground state.", "r²SCAN can choose the wrong magnetic order in a metal."], "values": {"log_moment_slope_with_log_volume": 0.13, "hydrostatic_bulk_modulus_GPa": 70.1}, "structure": {"cell": {"a": 7.525, "c": 3.798}, "sites": [["Gd", "4g", 0.1742, 0.6742, 0], ["Cu", "4h", 0.3807, 0.8807, 0.5], ["Cd", "2b", 0, 0, 0.5]], "relaxed_in": "r²SCAN", "starting_structure": "a calculated one from the Open Quantum Materials Database"}, "ground_state": {"method": "r²SCAN", "program": "dft", "energy_above_hull_meV_per_atom": 11, "magnetic_order": "ferromagnetic"}, "notes_on_the_results": {"notes": ["With 2% less and more volume (steps of 0.02 in ln V), and the shape and atoms relaxed, in the same magnetic order, the pressure changes by +1.46 and −1.34 GPa, which is a bulk modulus of 70.1 GPa. Each 1% of volume changes a by 0.30% and c by 0.40%.", "The integral of the spin density's size, which is 3.11 μB per atom, changes by −0.26% when squeezed and by +0.28% when stretched, so d ln m/d ln V is 0.13. The net moment changes by −0.038 and +0.042 μB per formula unit.", "The remaining notes are on the crystal's structure and ground state.", "The crystal lies 11 meV per atom above another structure of this formula, one built by analogy with a form of Nd₂Cu₂Cd, in space group Cmmm."]}, "run_times": {"this_property": ["r²SCAN relaxation in a fixed cell, 5 runs (10 atoms, 400 k-points, spin-polarised): from 20 s (1 step) to 37 s (4 steps) on 16 vCPUs (AMD EPYC), summing to 2.4 min."]}}